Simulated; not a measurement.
{"formula": "Tl4AtBr3", "space_group": "Cmmm", "property": "relaxed structure and formation energy", "method": {"name": "r²SCAN+rVV10", "program": "our DFT code", "known_error": "On compounds with a large volume per atom in our tests, it missed measured formation enthalpies by 0.06 eV per atom and volumes by 1.7% on average."}, "notes": ["A learned potential took the relaxation's first steps, and DFT finished it. No distortion of lower symmetry was looked for, except any that an order of spins or orbitals brings, so the crystal may be unstable against one.", "The values with spin–orbit coupling rest on a further run, with no atom moved. All the others leave it out. In our tests on six compounds, our DFT code and VASP differed by 0.01 eV per atom on average in the coupling's effect on the formation energy.", "The hull is built from a list of measured and predicted phases of these elements, in the same method. Most of those were relaxed by a learned potential and then loosely by DFT, which in a few left the potential's cell as it was.", "A label such as Tl1 counts that element's sites, in the structure's order.", "Our list of phases has no other structure of this formula, so none was compared.", "Nearly all the compounds of At from which the hull is built are copies of like elements' compounds, so a missing competing phase is likelier than usual.", "Spin–orbit coupling, left out unless a result names it, is strong in At. In our r²SCAN tests it raised four astatides' formation energies by 0.2 eV per At atom, lowered KAtF₄'s by as much, and narrowed the astatides' gaps by up to 0.9 eV.", "Astatine has no stable isotope, so this crystal is radioactive.", "Without spin–orbit coupling, the gap in r²SCAN+rVV10 of a halide of Tl or Pb is typically about 10% too narrow.", "With spin–orbit coupling a gap in r²SCAN+rVV10 is usually too narrow, so it needn't be nearer the real one than the gap without."], "values": {"formation_energy_eV_per_atom": -0.822, "energy_above_hull_meV_per_atom": 39, "band_gap_eV": 1.97, "gap_is_direct": true, "least_direct_gap_eV": 1.97, "density_g_per_cm3": 6.93, "volume_Å3_per_atom": 37.97, "magnetic_order": "none", "formation_energy_with_spin_orbit_eV_per_atom": -0.725, "band_gap_with_spin_orbit_eV": 1.46, "least_direct_gap_with_spin_orbit_eV": 1.46, "dimensions_of_bonding": 3, "is_polar": false, "nearest_neighbours_Å": {"Tl–Br": 3.26, "Tl–At": 3.46}, "neighbours": {"Tl1": "4 Br (2 at 3.26 and 2 at 3.37 Å) and 2 At at 3.47 Å [TlBr₄At₂ octahedron, angles 87 to 95°]", "Tl2": "5 Br (1 at 3.26 and 4 at 3.36 Å) and 1 At at 3.46 Å [TlBr₅At octahedron]", "At": "6 Tl (2 at 3.46 and 4 at 3.47 Å)", "Br1": "6 Tl at 3.26 Å", "Br2": "6 Tl (4 at 3.36 and 2 at 3.37 Å)"}, "lowest_mixture_of_other_formulas": [{"formula": "TlBr", "space_group": "Pm-3m", "share_of_atoms": 0.75, "formation_energy_eV_per_atom": -0.954, "structure_is_from": "the Materials Project"}, {"formula": "TlAt", "space_group": "Cmcm", "share_of_atoms": 0.25, "formation_energy_eV_per_atom": -0.584, "structure_is_by_analogy": true}], "energy_above_that_mixture_meV_per_atom": 39}, "structure": {"cell": {"a": 9.446, "b": 13.449, "c": 4.782}, "sites": [["Tl", "4g", 0.234, 0, 0], ["Tl", "4j", 0, 0.2424, 0.5], ["At", "2c", 0.5, 0, 0.5], ["Br", "2d", 0, 0, 0.5], ["Br", "4e", 0.25, 0.25, 0]], "relaxed_in": "r²SCAN+rVV10", "before_relaxation": {"source": "a guess, made by putting other elements into another crystal's structure, with its cell estimated from like compounds, by learned potentials and a fit to DFT's volumes", "space_group": "Cmmm", "cell": {"a": 9.609, "b": 13.606, "c": 4.819}, "sites": [["Tl", "4g", 0.2323, 0, 0], ["Tl", "4j", 0, 0.2424, 0.5], ["At", "2c", 0.5, 0, 0.5], ["Br", "2d", 0, 0, 0.5], ["Br", "4e", 0.25, 0.25, 0]]}}, "notes_on_the_results": {"notes": ["Through its 4 Br, Tl1 shares edges with 5 Tl, and corners with 10 Tl (Tl–Br–Tl 94 to 180°). Through its 5 Br, Tl2 shares edges with 8 Tl, and corners with 9 Tl (Tl–Br–Tl 94 to 180°). That count leaves out At.", "The formation energy is relative to hcp Tl, solid At₂ (a calculated form, as the solid has never been made) and solid Br₂.", "The relaxed crystal is itself among the listed phases, one built by analogy with a form of Tl₄IBr₃.", "No moments survive from a start with parallel spins.", "The band gap is direct, at Γ."]}, "run_times": {"relaxation_and_ground_state": ["The learned potential PET-MAD, first guess at the structure, which DFT may not use (8 atoms): 11 s on 4 vCPUs (Intel Xeon).", "Our DFT code, r²SCAN+rVV10 single point, 2 runs (8 atoms): 14 s (24 k-points) and 1.8 min (32 k-points, spin-polarised) on 4 vCPUs (Intel Xeon).", "Our DFT code, r²SCAN+rVV10 relaxation (8 atoms, 32 k-points, 16 steps): 3.3 min on 4 vCPUs (Intel Xeon).", "Our DFT code, r²SCAN+rVV10 relaxation (8 atoms, 120 k-points, 6 steps): 23 s on 16 vCPUs (AMD EPYC).", "Our DFT code, r²SCAN+rVV10 single point with band energies (8 atoms, 32 k-points, bands at 64 k-points): 5 s on 16 vCPUs (AMD EPYC).", "Our DFT code, r²SCAN+rVV10 single point with band energies (8 atoms, 32 k-points, bands at 24 k-points): 11 s on 4 vCPUs (AMD EPYC).", "Our DFT code, r²SCAN+rVV10+SOC single point with band energies, 2 runs (8 atoms, 24 k-points): 15 s (bands at 9 k-points) and 77 s (with a search for the band edges over many further k-points) on 16 vCPUs (AMD EPYC).", "Together these used 55 vCPU-minutes."]}}